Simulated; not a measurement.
{"formula": "SrMgSi", "space_group": "Pnma", "property": "point defect", "of": {"defect": "Mg vacancy"}, "method": {"name": "HSE06 supercell at one k-point, with the atoms held where r²SCAN left them after a search in PBEsol, and corrected for its size", "program": "VASP 6.6.1, with our DFT code for the band gap and the permittivities, and pydefect 0.10.1 for the correction"}, "notes": ["Charges from +2 to −2 were calculated, in a supercell of 48 atoms whose images lie 11.5 Å apart. There, at one mean-value k-point, away from Γ, VASP relaxed 19 defect structures with PBEsol, and then, with r²SCAN, the best at each charge that the defect held. A relaxation stops, often at its first step in the second functional, once it is predicted to gain under 4 meV more in the first or 8 meV in the second, and that gain is counted. One that runs out of steps may have up to 50 meV left. The size correction (after Kumagai and Oba) uses a static permittivity of 24 to 30 by axis, from our DFT code's perturbation theory with r²SCAN. That functional gives this crystal a direct gap of only 0.27 eV, so the permittivity is a rough one, from a coarse k-mesh that avoids the points of high symmetry.", "At a charge of 0 or above, the vacancy's holes can bond the anions around it in many ways. So further starting structures brought those anions together, or moved one towards the empty site. The most promising new structures, if any, were also relaxed in r²SCAN, and count where it finds them clearly lower. A still lower one isn't ruled out.", "A shallow level's depth isn't the hybrid's own, since the model takes its mass and permittivity from the study in r²SCAN.", "The remaining notes are on the crystal's structure and ground state.", "A real form can lie above another if it is made at high pressure or temperature. DFT can also misrank two forms, as r²SCAN puts rutile above anatase, and hcp Co above bcc."], "caution": "Some of these results are doubtful; see the notes after them.", "structure": {"cell": {"a": 7.82, "b": 4.597, "c": 8.476}, "sites": [["Sr", "4c", 0.0139, 0.25, 0.1843], ["Mg", "4c", 0.1427, 0.25, 0.5646], ["Si", "4c", 0.2824, 0.25, 0.8923]], "relaxed_in": "r²SCAN", "starting_structure": "a calculated one from the Materials Project"}, "values": {"host_band_gap_eV": 0.35, "stable_charges": [0, -1, -2], "transition_levels": [{"charges": "0/-1", "above_valence_band_eV": 0.0, "below_conduction_band_eV": 0.35, "kind": "shallow acceptor"}, {"charges": "-1/-2", "above_valence_band_eV": 0.03, "below_conduction_band_eV": 0.32, "kind": "shallow acceptor"}]}, "ground_state": {"method": "r²SCAN", "program": "our DFT code", "energy_above_hull_meV_per_atom": 12, "magnetic_order": "none"}, "notes_on_the_results": {"notes": ["VASP then ran HSE06 on two of the defect's structures and on the perfect cell, with the atoms held. Those are the states that were stable in r²SCAN or might become so, and the hybrid hasn't tested any other charge. The valence-band top is the perfect cell's highest level, moved by r²SCAN's step from its k-point to the true top, and the gap of 0.4 eV is HSE06's by our DFT code.", "As the Fermi level rises through the gap, the defect's charge goes from 0 to −1, then −2. (0/−1) is shallow: no deeper state of its hole was found, and a hydrogen-like model with a calculated band mass of 0.37 free-electron masses binds it by under 0.01 eV. (−1/−2) is shallow: no deeper state of its hole was found, and a hydrogen-like model with a calculated band mass of 0.37 free-electron masses binds it by roughly 0.03 eV. No positive state was found to be stable in the gap.", "Counting from the valence-band top, the study from r²SCAN's energies, in the same gap, has (0/−1) shallow, under 0.01 eV from the valence-band top by a hydrogen-like model; (−1/−2) shallow, about 0.03 eV from the valence-band top by a hydrogen-like model.", "At a charge of −2, its 4 nearest Si (at first 2.79 to 2.98 Å away) move about 0.15 Å outwards, its 3 nearest Sr (at first 3.37 Å away) move about 0.25 Å inwards, and its 2 nearest Mg (at first 3.39 Å away) move about 0.05 Å outwards.", "In HSE06 some of the charge is in a band at a charge of −1, so that state is left out.", "These further numbers aren't settled. A state at a charge of −1 isn't counted, since some of the charge is in a band. If it is counted, then by HSE06's own states, at −1 and −2, (−1/−2) lies 0.12 eV above the valence-band top. The energy of so spread a hole depends on the cell. At its one k-point, the perfect crystal's highest filled level lies 0.29 eV below the valence-band top, and the hole gains up to 0.11 eV by exchange with itself.", "The remaining notes are on the crystal's structure and ground state.", "The crystal lies 12 meV per atom above another structure of this formula, one built by analogy with a form of BaMgSi, in space group P4/nmm.", "In r²SCAN, a gap as narrow as this crystal's is often half the real one, or less."], "on_the_method": {"known_error": "This sort of defect wasn't checked systematically, but donors' levels deeper than 0.1 eV were 0.3 eV from measured ones on average, and anion vacancies' 0.5 eV."}}, "run_times": {"this_property": ["Our DFT code, r²SCAN single point (12 atoms, 45 k-points): 5 s on 4 vCPUs (AMD EPYC).", "Our DFT code, HSE06 single point with band energies, 2 runs (12 atoms, 54 k-points, bands at 4 k-points): 80 to 91 s each on 16 vCPUs (Intel Xeon).", "Our DFT code, r²SCAN single point with band energies (12 atoms, 72 k-points, bands at 4 k-points): 7 s on 4 vCPUs (AMD EPYC).", "Our DFT code, r²SCAN DFPT permittivity and Born charges with their ground state (12 atoms, 45 k-points): 98 s on 16 vCPUs (Intel Xeon).", "Our DFT code, r²SCAN DFPT Γ-point phonons with their ground state (12 atoms, 45 k-points): 7.0 min on 16 vCPUs (Intel Xeon).", "pydefect, finite-size charge corrections, 19 runs: 2 to 3 s each on 4 vCPUs (AMD EPYC), summing to 43 s.", "Its runs, timed or not, include those on the perfect crystal, and the semilocal search for the defect's structures."]}}